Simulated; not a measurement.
{"formula": "Ni2Pd3Au", "space_group": "P4/mmm", "property": "relaxed structure and formation energy", "method": {"name": "r²SCAN", "program": "dft", "known_error": "On magnetic metals in our tests, it missed measured formation enthalpies by 0.08 eV per atom and volumes by 2% on average. Its competing phases and elements may have used any of our builds. Put on one zero, their energies agreed within 0.13 meV per atom in nine of ten, but about one magnetic run in fifty ended in another state."}, "notes": ["A learned potential took the relaxation's first steps, and DFT finished it. No distortion of lower symmetry was looked for, except any that an order of spins or orbitals brings, so the crystal may be unstable against one.", "The values with spin–orbit coupling rest on a further run, with no atom moved and the spins started along c. All the others leave it out.", "The hull is built from a list of measured and predicted phases of these elements, in the same method. Most of those were relaxed by a learned potential and then loosely by DFT, which in a few left the potential's cell as it was.", "In our tests the cohesive energies of 22 transition metals missed by 0.4 eV per atom on average, and a compound carries its elements' errors in proportion.", "The states at the Fermi level are averaged over about 0.1 eV.", "A label such as Pd1 counts that element's sites, in the structure's order.", "The formation energy is relative to ferromagnetic fcc Ni, fcc Pd (ferromagnetic in r²SCAN, unlike the real metal; the moments lower that metal by about 10 meV per Pd atom) and fcc Au.", "Our list of phases has no other structure of this formula, so none was compared.", "r²SCAN can give a metal moments that are too large, or that the real one lacks, and can choose the wrong order."], "caution": "Some of these results are doubtful; see the notes after them.", "values": {"formation_energy_eV_per_atom": -0.008, "energy_above_hull_meV_per_atom": 39, "cohesive_energy_eV_per_atom": 4.18, "band_gap_eV": 0.0, "states_at_fermi_level_per_eV_per_atom": 0.99, "unenhanced_sommerfeld_coefficient_mJ_per_K2_per_mol_of_atoms": 2.33, "density_g_per_cm3": 12.5, "volume_Å3_per_atom": 14.02, "magnetic_order": "ferromagnetic", "kind_of_order_is_decided_in_this_method": false, "net_moment_μB_per_formula_unit": 2.69, "formation_energy_with_spin_orbit_eV_per_atom": -0.011, "band_gap_with_spin_orbit_eV": 0.0, "states_at_fermi_level_with_spin_orbit_per_eV_per_atom": 0.99, "dimensions_of_bonding": 3, "is_polar": false, "nearest_neighbours_Å": {"Ni–Pd": 2.57, "Au–Au": 2.77}, "neighbours": {"Ni": "8 Pd (4 at 2.57 and 4 at 2.60 Å) and 4 Ni at 2.77 Å [cuboctahedron]", "Pd1": "8 Ni at 2.60 Å and 4 Pd at 2.77 Å [cuboctahedron]", "Pd2": "4 Ni at 2.57 Å, 4 Pd at 2.77 Å and 4 Au at 2.87 Å [cuboctahedron]", "Au": "4 Au at 2.77 Å and 8 Pd at 2.87 Å [cuboctahedron]"}, "shortest_distances_of_other_pairs_Å": {"Ni–Au": 3.76}, "lowest_mixture_of_other_formulas": [{"formula": "NiPd3", "space_group": "P4/mmm", "share_of_atoms": 0.444, "formation_energy_eV_per_atom": -0.023, "structure_is_by_analogy": true}, {"formula": "PdAu", "space_group": "I4_1/amd", "share_of_atoms": 0.333, "formation_energy_eV_per_atom": -0.111, "structure_is_from": "our own calculations"}, {"formula": "Ni", "share_of_atoms": 0.222}], "energy_above_that_mixture_meV_per_atom": 39}, "structure": {"cell": {"a": 2.773, "c": 10.941}, "sites": [["Ni", "2g", 0, 0, 0.1562], ["Pd", "1c", 0.5, 0.5, 0], ["Pd", "2h", 0.5, 0.5, 0.3079], ["Au", "1b", 0, 0, 0.5]], "relaxed_in": "r²SCAN", "before_relaxation": {"source": "a calculated one from the Alexandria database", "space_group": "P4/mmm", "cell": {"a": 2.787, "c": 11.175}, "sites": [["Ni", "2g", 0, 0, 0.1551], ["Pd", "1c", 0.5, 0.5, 0], ["Pd", "2h", 0.5, 0.5, 0.309], ["Au", "1b", 0, 0, 0.5]]}}, "notes_on_the_results": {"notes": ["The magnetic order is undecided, since the lowest states are too close to rank with confidence."]}, "run_times": {"relaxation_and_ground_state": ["The learned potential PET-OMat, first guess at the structure, which DFT may not use (6 atoms): 9 s on 4 vCPUs (AMD EPYC).", "r²SCAN single point, 12 runs: from 9 s (6 atoms, 128 k-points, spin-polarised) to 39 s (12 atoms, 256 k-points, spin-polarised, light settings) on 4 vCPUs (AMD EPYC), summing to 4.2 min.", "r²SCAN single point, 8 runs (spin-polarised): from 12 s (12 atoms, 256 k-points, light settings) to 2.1 min (24 atoms, 512 k-points) on 16 vCPUs (AMD EPYC), summing to 4.7 min.", "r²SCAN relaxation, 3 runs (spin-polarised): from 11 s (6 atoms, 484 k-points, 5 steps) to 3.2 min (24 atoms, 512 k-points, 4 steps) on 16 vCPUs (AMD EPYC), summing to 4.6 min.", "r²SCAN single point (12 atoms, 256 k-points, spin-polarised, light settings): 17 s on 16 vCPUs (AMD EPYC).", "r²SCAN single point with band energies (6 atoms, 2,048 k-points, bands at 241 k-points, spin-polarised): 19 s on 16 vCPUs (AMD EPYC).", "r²SCAN single point with density of states (6 atoms, 363 k-points, 2,904-point k-mesh for the density of states, spin-polarised): 13 s on 16 vCPUs (AMD EPYC).", "r²SCAN+SOC single point with density of states (6 atoms, 363 k-points, 2,904-point k-mesh for the density of states): 36 s on 16 vCPUs (AMD EPYC).", "Together these used 3.1 vCPU-hours."]}}